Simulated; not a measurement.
{"formula": "CaPtH2F8", "space_group": "C2/m", "property": "refractive index and optical absorption", "method": {"name": "r²SCAN+rVV10 by independent particles, moved to HSE06's gap, without excitons, local fields, phonons or spin–orbit coupling", "program": "dft", "known_error": "In our tests on 54 crystals with direct gaps over 1.2 eV, it missed the refractive index measured below the gap by 3% on average, while Abbe numbers were about a quarter too high, and absorption near the edge was often only half the measured."}, "notes": ["Local fields would lower the index and the absorption most for light polarised perpendicular to its chains. If p, d or f levels of Pt form a band edge, spin–orbit coupling mixes them, which can brighten a weak or forbidden transition, though not one that parity forbids, and can shrink the spread between polarisations.", "If this gap lies between the filled and the empty d levels of Pt, excitations within that shell can absorb light far below it.", "The onsets share the error of HSE06's gap. We have no test on such crystals, and in our tests on nine compounds of Pd, Pt or Ir without moments, none an oxide, fluoride or chloride, HSE06 missed the measured gap by 0.3 eV on average, either way.", "Coordinates of k are in the reciprocal axes of the conventional cell.", "The remaining notes are on the crystal's structure and ground state.", "In our tests on compounds of Rh, Ir, Pd, Pt or Au with oxygen or a halogen, the gap in r²SCAN+rVV10 was typically 30 to 50% narrower than HSE06's, which may itself be too wide.", "With spin–orbit coupling a gap in r²SCAN+rVV10 is usually too narrow, so it needn't be nearer the real one than the gap without."], "caution": "Some of these results are doubtful; see the notes after them.", "structure": {"cell": {"a": 8.139, "b": 5.52, "c": 6.693, "beta": 94.42}, "sites": [["Ca", "2a", 0, 0, 0], ["Pt", "2c", 0, 0, 0.5], ["H", "4i", 0.2765, 0, 0.7686], ["F", "4i", 0.2377, 0, 0.5576], ["F", "4i", 0.2754, 0, 0.9174], ["F", "8j", 0.0103, 0.2312, 0.2817]], "relaxed_in": "r²SCAN+rVV10", "starting_structure": "a calculated one from the Alexandria database"}, "values": {"refractive_index_at_long_wavelengths": 1.54, "electronic_permittivity": 2.37, "refractive_index_at_589_nm": 1.55, "refractive_index_at_589_nm_by_polarisation": {"along b": 1.51, "at 6° from a": 1.54, "nearly perpendicular to the ab plane": 1.61}, "birefringence_at_long_wavelengths": 0.102, "birefringence_at_589_nm": 0.106, "abbe_number": 53, "onset_of_direct_absorption_at_1_per_μm_eV": 5.32, "onset_above_band_gap_eV": 0.5, "onset_of_direct_absorption_at_10_per_μm_eV": 7.38, "direct_absorption_at_589_nm_per_μm": 0, "efficiency_of_an_ideal_solar_cell_0.5_μm_thick_by_direct_absorption_percent": 0.0}, "ground_state": {"method": "r²SCAN+rVV10", "program": "dft", "energy_above_hull_meV_per_atom": 56, "magnetic_order": "none"}, "notes_on_the_results": {"notes": ["Every transition is moved up by 1.71 eV, which makes the least direct gap 4.95 eV, as in HSE06. The band gap in HSE06 is 4.82 eV, and without phonons nothing is absorbed between the two.", "The transition across r²SCAN+rVV10's least direct gap, at the zone-boundary point k = (1, 0, 0), is forbidden or nearly so: its Kane energy 2|p|²/m is under 0.01 eV. No transition at that point up to 3.0 eV higher has a mean Kane energy of 1 eV.", "Direct absorption that is under 1 per μm, but can still matter in a thick piece, begins at the least direct gap of 4.95 eV.", "Some polarisation reaches 1 per μm at 5.29 eV, and each has done so by 6.98 eV. But they don't all reach it at once until 7.16 eV.", "Up to 12 eV, the mean ε₂, smoothed by 0.1 eV, has peaks of 0.12 at 5.4 eV, 3.8 at 7.8 eV and 6.7 at 9.2 eV.", "Spin–orbit coupling, which is left out, narrows the least direct gap by 0.23 eV, and may move the onsets by as much."]}, "run_times": {"this_property": ["HSE06 single point with band energies (12 atoms, 36 k-points, bands at 6 k-points): 11 s on 16 vCPUs (Intel Xeon).", "r²SCAN+rVV10 single point with independent-particle optics (12 atoms, 120 k-points, 60-point k-mesh for the optics, 87 bands, k·p interpolation between the k-points): 72 s on 4 vCPUs (Intel Xeon).", "r²SCAN+rVV10 single point with independent-particle optics (12 atoms, 120 k-points, 1 k-point for the optics, 29 empty bands): 33 s on 4 vCPUs (Intel Xeon).", "Together these used 9.9 vCPU-minutes."]}}